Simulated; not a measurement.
{"material": "Cmcm YGe(010) on Cmc2₁ WP₂(111)", "family": "joints between two conductors", "design": {"substrate": "WP2", "film": "YGe", "fit": 1}, "method": "One abrupt interface between two stoichiometric slabs in vacuum, at 0 K, with the film strained to the substrate. Indices are on the axes of each space group's standard setting. Each crystal was relaxed beforehand in r²SCAN+rVV10 in VASP. The learned potential PET-MAD ranked its faces and endings, and with D3 chose the arrangement, and but for magnetic metals and some other magnets set the film's thinning and inner displacements and each slab's far face, which DFT holds as they are. r²SCAN+rVV10 in our DFT code (PAW, 480 eV, dipole correction) relaxed up to 6 Å on each side of the interface, and the same atoms of each slab alone, for up to three pairs of endings. The values are those of the pair with the highest work of separation less the cost of its two cuts, which is the potential's less what the bare slabs gain in DFT.", "check_against_measurements": {"summary": "The works were compared with published values for 30 pairs. The 6 pairs of solid elements, whose values rest on estimated surface energies, were 0.27 J/m² off (root mean square), but the 24 of a metal on a carbide, nitride or boride, mostly measured as liquid drops and then raised by 28% (the median by which the solid metals' calculated surface energies exceed their liquids' measured surface tensions), were 1.3 J/m² too high on average, and their differences hardly beat predicting none (1.15 against 1.26 J/m²). The work functions of 41 faces, nearly all of elements, were 0.31 eV off, and 0.11 eV too low on average. Works between other compounds, and the distance, are unchecked. About a fifth of the library was added after this comparison: most of its magnets, ordered alloys and semimetals, every crystal of over 24 atoms, and those with Pr, Nd or a noble gas.", "properties": {"work of separation": {"bar": "missed, with an error in a change of 1.18 J/m², against a bar of 0.45 and 1.44 for predicting no change", "least_change_taken_as_resolved": "1.45 J/m²"}, "contact potential": {"bar": "missed, with an error in a change of 0.41 eV, against a bar of 0.30 and 0.82 for predicting no change", "least_change_taken_as_resolved": "0.45 eV"}}}, "warnings": ["Nothing tests how far the two crystals would react in time, or whether this interface could be grown. Other faces, endings or oxygen contents can give very different values."], "substrate": {"formula": "WP2", "space_group": "Cmc2_1", "lattice_lengths_A": [3.172, 11.144, 4.972], "face": "(111)", "cells_in_the_ending": 1, "outer_planes_before_relaxing": "P, W at 0.4 Å, WP₂ at 1.1 Å, P at 1.4 Å", "on_the_relaxed_bare_face": "each element's outermost atom lies at a depth of 0.0 Å for P and 0.7 Å for W", "bare_work_function_eV": 4.64}, "film": {"formula": "YGe", "space_group": "Cmcm", "lattice_lengths_A": [4.276, 10.685, 3.942], "face": "(010)", "cells_in_the_ending": 1, "outer_planes_before_relaxing": "Ge, Y at 0.6 Å, Y at 3.0 Å", "on_the_relaxed_bare_face": "each element's outermost atom lies at a depth of 0.0 Å for Ge and 0.3 Å for Y", "note": "The lattice lengths are the unstrained crystal's, and the bare levels the strained film's.", "bare_work_function_eV": 4.43}, "fit": "2 cells of YGe(010) on 1 of WP₂(111), with [10-1] along [1-10], in 33.8 Å² and 54 atoms; the film is strained by +3.6% and −3.3% in the plane and +0.1% along its normal", "values": {"work_of_separation_J_per_m2": 2.61, "shortest_distance_across_A": 2.49, "contact_potential_eV": -0.21}, "standard_errors": {}, "definitions": {"work_of_separation_J_per_m2": "The energy to part the interface into two relaxed slabs, with the film still strained.", "shortest_distance_across_A": "The shortest distance between an atom of the substrate and one of the film.", "contact_potential_eV": "The film's work function less the substrate's, on the bare faces that join."}, "search": ["the learned potential PET-MAD, with D3's dispersion, relaxed 32 placings of 2 pairs of endings, and has a work of separation of 2.82 J/m² for this one", "WP₂ ends, before relaxing and in one cell of its face, in P, W at 0.4 Å, WP₂ at 1.1 Å, P at 1.4 Å", "YGe ends, before relaxing and in one cell of its face, in Ge, Y at 0.6 Å, Y at 3.0 Å"], "other_endings": ["in the same DFT with YGe ending in Y, Ge at 0.6 Å, Ge at 2.4 Å, Y at 3.0 Å, which ranks 0.24 J/m² behind: contact potential −2.03 eV and work of separation 2.41 J/m², with a bare work function of 2.61 eV for YGe and Y–P nearest across (its joined cell's furthest atom, of Y, moved 0.46 Å)"], "bonding": "shortest distance across 2.49 Å (Ge–P, the film's atom first); contacts within 1.17 times their covalent radii and 0.7 Å of both atoms' shortest: Ge–P 3.0 per nm² at 2.49 Å, Ge–W 8.9 per nm² at 2.64–2.92 Å, Y–P 8.9 per nm² at 2.66–2.87 Å", "structure": {"cell_A": [[5.793, 0.0, 0.0], [0.868, 5.833, 0.0], [0.0, 0.0, 40.32]], "symbols": "P W P P W P P W P P W P P W P P W P P W P P W P P W P P W P Ge Y Y Ge Ge Y Y Ge Ge Y Y Ge Ge Y Y Ge Ge Y Y Ge Ge Y Y Ge", "substrate_atoms": 30, "positions_from_the_learned_potential_A": [[1.51, 3.59, 6.54], [3.01, 5.48, 6.91], [0.13, 0.86, 6.74], [2.98, 1.99, 6.83], [5.14, 3.04, 7.56], [5.29, 5.47, 7.72], [2.34, 5.18, 9.1], [3.1, 1.23, 9.27], [0.88, 2.4, 9.3], [3.75, 3.61, 9.53], [5.94, 4.63, 10.1], [5.26, 1.25, 10.46], [2.34, 0.89, 11.64], [3.92, 2.8, 11.87], [1.72, 3.97, 11.89], [4.61, 5.17, 12.12], [0.13, 0.38, 12.69], [6.11, 2.82, 13.06], [3.19, 2.49, 14.23], [4.78, 4.37, 14.47], [2.59, 5.56, 14.47], [4.59, 0.92, 14.71], [0.99, 1.95, 15.27], [1.17, 4.4, 15.59], [4.07, 4.06, 16.9], [4.79, 0.12, 17.04], [2.64, 1.37, 17.11], [5.46, 2.47, 17.33], [1.82, 3.58, 17.78], [1.13, 0.15, 18.11], [5.89, 2.05, 33.78], [6.32, 4.96, 33.51], [5.9, 2.04, 30.94], [6.33, 4.96, 30.34], [1.77, 3.5, 28.56], [4.66, 3.5, 27.98], [1.77, 3.5, 25.6], [1.33, 0.58, 25.02], [5.89, 2.02, 23.22], [6.35, 4.91, 22.59], [3.53, 5.25, 20.17], [6.26, 4.76, 19.69], [3.43, 4.97, 33.78], [2.99, 2.05, 33.51], [3.43, 4.96, 30.94], [3.0, 2.04, 30.34], [4.23, 0.58, 28.56], [1.33, 0.58, 27.98], [4.23, 0.58, 25.6], [4.66, 3.5, 25.02], [3.44, 4.98, 23.24], [2.99, 2.07, 22.69], [5.68, 1.87, 20.09], [2.73, 2.52, 19.98]], "relaxed_positions_A": [[1.51, 3.59, 6.54], [3.01, 5.48, 6.91], [0.13, 0.86, 6.74], [2.98, 1.99, 6.83], [5.14, 3.04, 7.56], [5.29, 5.47, 7.72], [2.34, 5.18, 9.1], [3.1, 1.23, 9.27], [0.88, 2.4, 9.3], [3.75, 3.61, 9.53], [5.94, 4.63, 10.1], [5.26, 1.25, 10.46], [2.34, 0.89, 11.64], [3.92, 2.8, 11.87], [1.72, 3.97, 11.89], [4.61, 5.17, 12.12], [0.13, 0.38, 12.69], [6.11, 2.83, 13.07], [3.21, 2.5, 14.25], [4.79, 4.39, 14.48], [2.6, 5.57, 14.49], [4.6, 0.93, 14.73], [0.99, 1.97, 15.29], [1.18, 4.43, 15.62], [4.08, 4.07, 16.92], [4.82, 0.13, 17.06], [2.64, 1.37, 17.14], [5.49, 2.48, 17.34], [1.82, 3.6, 17.8], [1.15, 0.14, 18.19], [5.9, 2.03, 33.81], [6.34, 4.94, 33.54], [5.91, 2.02, 30.97], [6.34, 4.94, 30.37], [1.78, 3.48, 28.59], [4.68, 3.48, 28.02], [1.78, 3.48, 25.63], [1.35, 0.56, 25.06], [5.9, 2.01, 23.26], [6.37, 4.9, 22.63], [3.48, 5.18, 20.27], [6.22, 4.8, 19.69], [3.44, 4.95, 33.81], [3.01, 2.03, 33.54], [3.45, 4.94, 30.97], [3.01, 2.03, 30.37], [4.24, 0.56, 28.59], [1.35, 0.56, 28.02], [4.24, 0.56, 25.63], [4.68, 3.48, 25.06], [3.46, 4.97, 23.29], [3.01, 2.05, 22.71], [5.77, 1.91, 20.13], [2.81, 2.43, 19.99]], "largest_force_eV_per_A": 0.025}, "run_times": ["structure search with the learned potential PET-MAD and D3 (54 atoms): 126 s on 16 vCPUs (AMD EPYC).", "r²SCAN+rVV10 relaxation of a slab in our DFT code, 4 runs (24 to 54 atoms): 23 to 491 s each on 16 vCPUs (AMD EPYC, Intel Xeon).", "r²SCAN+rVV10 single point of a slab in our DFT code, 4 runs (24 to 54 atoms): 29 to 110 s each on 16 vCPUs (Intel Xeon).", "r²SCAN+rVV10 relaxation of a slab in our DFT code (24 atoms): 76 s on 16 vCPUs (Intel Xeon).", "r²SCAN+rVV10 single point of a slab in our DFT code (24 atoms): 91 s on 16 vCPUs (Intel Xeon)."]}